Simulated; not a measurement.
{"formula": "MgH2", "space_group": "Pbcn", "property": "electric field gradients and quadrupole couplings", "method": {"name": "r²SCAN", "program": "dft", "known_error": "In our tests on 74 crystals, 83 quadrupole couplings of various elements lay typically 10% from the measured ones, and within 25% four times in five, though small ones can be far off."}, "notes": ["The gradients are for atoms at rest. Vzz is the tensor's principal value of largest size. A coupling is the size of eQVzz/h, for the isotope's tabulated quadrupole moment Q (Stone, IAEA, INDC(NDS)-0833, 2021).", "Our tests had no ²H.", "The remaining notes are on the crystal's structure and ground state.", "The gap in r²SCAN is typically 20 to 30% too narrow, by our tests."], "values": {"sites": {"Mg": {"Vzz_1e21_V_per_m2": -0.33, "asymmetry": 0.49, "Vzz_axis": "at 51° to the line to its nearest atom, an H", "isotope": "25Mg", "quadrupole_coupling_size_MHz": 1.58, "highest_NQR_line_MHz": 0.455}, "H": {"Vzz_1e21_V_per_m2": -0.52, "asymmetry": 0.71, "isotope": "2H", "quadrupole_coupling_size_MHz": 0.036, "highest_NQR_line_MHz": 0.033}}}, "structure": {"cell": {"a": 4.474, "b": 5.402, "c": 4.903}, "sites": [["Mg", "4c", 0, 0.1658, 0.25], ["H", "8d", 0.2281, 0.1099, 0.5804]], "relaxed_in": "r²SCAN", "starting_structure": "a calculated one from the Materials Project"}, "ground_state": {"method": "r²SCAN", "program": "dft", "energy_above_hull_meV_per_atom": 0, "magnetic_order": "none"}, "run_times": {"this_property": ["r²SCAN single point with electric field gradients (12 atoms, 300 k-points): 5 s on 4 vCPUs (AMD EPYC)."]}}